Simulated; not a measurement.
{"formula": "Ga3AlP4", "space_group": "P-43m", "property": "point defect", "of": {"defect": "P on Ga's site"}, "method": {"name": "HSE06 supercell at one k-point, with the atoms relaxed from where r²SCAN left them after a search in PBEsol, and corrected for its size, with r²SCAN's changes of energy in a larger supercell of 96 atoms", "program": "VASP 6.6.1, with our DFT code for the band gap and the permittivities, and pydefect 0.10.1 for the correction", "known_error": "This sort of defect wasn't checked systematically, but donors' levels deeper than 0.1 eV were 0.3 eV from measured ones on average, and anion vacancies' 0.5 eV; those tests had no larger supercell and no relaxation in the hybrid."}, "notes": ["Only the nearest neighbours are listed, so longer bonds may be left out.", "The remaining notes are on the crystal's structure and ground state.", "The gap in r²SCAN is typically 20 to 30% too narrow, by our tests."], "caution": "Some of these results are doubtful; see the notes after them.", "values": {"host_band_gap_eV": 2.29, "stable_charges": [2, 1, 0, -1], "transition_levels": [{"charges": "+2/+1", "above_valence_band_eV": 1.21, "below_conduction_band_eV": 1.09}, {"charges": "+1/0", "above_valence_band_eV": 1.33, "below_conduction_band_eV": 0.97}, {"charges": "0/-1", "above_valence_band_eV": 2.1, "below_conduction_band_eV": 0.2}], "capture_of_a_carrier": {"charge_before": 1, "captures": "hole", "zero_phonon_line_eV": 1.21, "relaxation_energy_eV": 0.28, "mean_phonon_energy_meV": 40, "huang_rhys_factor": 6.9, "classical_barrier_to_nonradiative_capture_eV": 0.79, "emission_peak_if_radiative_eV": 0.93, "emission_width_at_300_K_eV": 0.31}}, "structure": {"cell": {"a": 5.46}, "sites": [["Ga", "3c", 0, 0.5, 0.5], ["Al", "1a", 0, 0, 0], ["P", "4e", 0.25, 0.25, 0.25]], "relaxed_in": "r²SCAN", "starting_structure": "an ordered model of a disordered alloy, made by putting other elements into a structure from the Materials Project or the Crystallography Open Database and relaxing it with the learned potential PET-OMat"}, "ground_state": {"method": "r²SCAN", "program": "our DFT code", "energy_above_hull_meV_per_atom": 3, "magnetic_order": "none"}, "notes_on_the_results": {"notes": ["Charges from +2 to −2 were calculated, in a supercell of 48 atoms whose images lie 9.5 Å apart. There, at one mean-value k-point, away from Γ, VASP relaxed 16 defect structures with PBEsol, and then, with r²SCAN, the best at each charge that the defect held. A relaxation stops, often at its first step in the second functional, once it is predicted to gain under 4 meV more in the first or 8 meV in the second, and that gain is counted. One that runs out of steps may have up to 50 meV left. The size correction (after Kumagai and Oba) uses a static permittivity of 10.9.", "VASP then relaxed the perfect cell and five of the defect's structures in HSE06, on the same lattice. The perfect cell's atoms hardly moved. The valence-band top is the perfect cell's highest level, moved by r²SCAN's step from its k-point to the true top, and the gap of 2.3 eV is HSE06's by our DFT code.", "With r²SCAN, VASP also relaxed the states that are stable or nearly so in a larger supercell, of 96 atoms whose images lie 13.4 Å apart, and corrected them likewise. That changed their energies by +0.04 eV at +2, 0.00 eV at +1, −0.02 eV at 0, −0.01 eV at −1 and +0.10 eV at −2. HSE06 wasn't run in that cell, and its energies at those charges are given the same changes.", "As the Fermi level rises through the gap, the defect's charge goes from +2 to +1, then 0, then −1. (+2/+1) lies 1.21 eV above the valence-band top and 1.09 eV below the conduction-band bottom. (+1/0) lies 1.33 eV above the valence-band top and 0.97 eV below the conduction-band bottom. (0/−1) lies 2.10 eV above the valence-band top and 0.20 eV below the conduction-band bottom.", "Counting from the valence-band top, the study from r²SCAN's energies, in the same gap, has (+2/+1) at 1.06 eV; (+1/0) at 1.37 eV; (0/−1) at 1.95 eV.", "At a charge of +2, it has 4 P at 2.24 Å, where Ga had 4 P at 2.36 Å. At a charge of +1, with one unpaired electron and 80% of the atoms' spin on five P, it has 4 P at 2.31 to 2.34 Å, where Ga had 4 P at 2.36 Å. At a charge of 0, it has 3 P at 2.22 Å, where Ga had 4 P at 2.36 Å, and lies 1.2 Å off the site. At a charge of −1, with one unpaired electron and 59% of the atoms' spin on two P, it has 3 P at 2.25 to 2.38 Å, where Ga had 4 P at 2.36 Å, and lies 1.1 Å off the site.", "The defect's own relaxation in HSE06 gained 0.01 eV at +2, 0.01 eV at +1, 0.02 eV at 0, 0.02 eV at −1 and 0.02 eV at −2.", "At a charge of +1 the defect can capture a hole from the valence-band top, which frees 1.21 eV. The atoms then move, by 1.4 amu^½ Å in mass-weighted distance, and give 0.28 eV to phonons, so the emission peaks at 0.93 eV. Of that relaxation, 0.05 eV is the correction for the cell's size, mostly for the ions' polarisation beyond it. The motion and its forces are only those within the cell. By the forces that set off that motion, the phonons' mean energy is 40 meV, and so the Huang–Rhys factor is 6.9. That makes the band 0.25 eV wide at half its height in the cold, and 0.31 eV at 300 K. The two states' parabolas cross 0.79 eV up, which is the classical barrier to capture without light. Any error in HSE06's gap passes into these energies. Stiff modes rule the phonons' mean energy, so the Huang–Rhys factor is a lower bound. In our one test, HSE06 put the emission of C in GaN 0.6 eV too low.", "The charge +1 is stable by only 0.06 eV, which is within this method's error, so it may not be stable at all."]}, "run_times": {"this_property": ["Our DFT code, r²SCAN single point (8 atoms, 54 k-points): 4 s on 4 vCPUs (AMD EPYC).", "Our DFT code, HSE06 single point with band energies (8 atoms, 54 k-points, bands at 2 k-points): 17 s on 16 vCPUs (AMD EPYC).", "Our DFT code, r²SCAN single point with band energies (8 atoms, 108 k-points, bands at 4 k-points): 5 s on 4 vCPUs (AMD EPYC).", "Our DFT code, r²SCAN DFPT Γ-point phonons, permittivity and Born charges with their ground state (8 atoms, 5×5×5 k-mesh, 5×5×5 k-mesh for the density and further k-points of its own for the field's response): 19 s on 16 vCPUs (AMD EPYC).", "pydefect, finite-size charge corrections, 26 runs: 2 to 3 s each on 4 vCPUs, summing to 61 s.", "Its runs, timed or not, include those on the perfect crystal, and the semilocal search for the defect's structures."]}}